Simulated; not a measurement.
{"formula": "Bi2Te2S", "space_group": "R-3m", "property": "Bader charges", "method": {"name": "r²SCAN+rVV10, with Bader's analysis of the density", "program": "our DFT code", "known_error": "In our tests on over 100 crystals, our DFT code's and VASP's mean charges of an element differed by 0.01 e in the median, and by about 0.3 e at most, in perchlorates, where our DFT code's match a calculation with all the electrons."}, "notes": ["A Bader charge is not an oxidation state: in a salt it's usually smaller, and in an alloy it also counts how the atoms share the space.", "Our own script averages the atoms' charges, and gives any maximum of the density on a bond between two like atoms of a non-metal or metalloid to those atoms.", "The values leave out spin–orbit coupling.", "The remaining notes are on the crystal's structure and ground state.", "The ground state's two gaps alone don't show whether spin–orbit coupling has inverted the bands.", "Without spin–orbit coupling, the gap in r²SCAN+rVV10 of a compound of Pb, Bi or Po can be far wider than the real one, as it is in PbTe and Bi₂Te₃.", "With spin–orbit coupling a gap in r²SCAN+rVV10 is usually too narrow, unless the bands are inverted, so it needn't be nearer the real one than the gap without."], "caution": "The crystal's structure or ground state is in some doubt; see the notes after the results.", "values": {"mean_charges_e": {"Bi": 0.95, "Te": -0.45, "S": -1.0}, "mean_basin_volumes_Å3": {"Bi": 25.3, "Te": 41.0, "S": 27.0}}, "structure": {"cell": {"a": 4.256, "c": 30.54}, "sites": [["Bi", "6c", 0, 0, 0.3901], ["Te", "6c", 0, 0, 0.2185], ["S", "3a", 0, 0, 0]], "relaxed_in": "r²SCAN+rVV10", "starting_structure": "a measured one from the Crystallography Open Database"}, "ground_state": {"method": "r²SCAN+rVV10", "program": "our DFT code", "energy_above_hull_meV_per_atom": 0, "magnetic_order": "none"}, "notes_on_the_results": {"notes": ["The remaining notes are on the crystal's structure and ground state.", "Learned potentials relaxed some other structures of this formula and put them higher, and DFT didn't calculate them, so one may still be lower."]}, "run_times": {"this_property": ["Our DFT code, r²SCAN+rVV10 single point with Bader charges (5 atoms, 338 k-points): 18 s on 4 vCPUs (Intel Xeon)."]}}